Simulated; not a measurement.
{"formula": "CoGeTe", "space_group": "Pbca", "property": "band gap under pressure", "method": {"name": "r²SCAN, from cells of slightly less and more volume with the shape and atoms relaxed, at 0 K", "program": "dft", "known_error": "In our tests of r²SCAN on nine mostly stiff crystals without moments, the gap's dE/d ln V was on average 1.0 eV from the measured one and its dE/dP 7 meV per GPa, though a soft crystal's error per GPa can be many times that."}, "notes": ["The slopes leave out spin–orbit coupling, which can change them."], "caution": "Some of these results are doubtful; see the notes after them.", "structure": {"cell": {"a": 6.168, "b": 6.208, "c": 11.128}, "sites": [["Co", "8c", 0, 0.1105, 0.1108], ["Ge", "8c", 0.1631, 0.2256, 0.9315], ["Te", "8c", 0.1184, 0.0093, 0.6755]], "relaxed_in": "r²SCAN", "starting_structure": "a calculated one from the Materials Project"}, "values": {"gap_slope_with_pressure_meV_per_GPa": -3.2, "gap_slope_with_log_volume_eV": 0.36, "least_direct_gap_slope_with_log_volume_eV": 0.05, "hydrostatic_bulk_modulus_GPa": 111}, "ground_state": {"method": "r²SCAN", "program": "dft", "energy_above_hull_meV_per_atom": 18, "band_gap_eV": 0.25, "band_gap_with_spin_orbit_eV": 0.24, "magnetic_order": "none"}, "notes_on_the_results": {"notes": ["With 1% less and more volume (steps of 0.01 in ln V), and the shape and atoms relaxed, the pressure changes by +1.14 and −1.08 GPa, which is a bulk modulus of 111 GPa. Each 1% of volume changes a by 0.30%, b by 0.31% and c by 0.39%.", "The r²SCAN gap changes by −4 meV when squeezed and by +3 meV when stretched, so dE/d ln V is 0.36 eV and dE/dP is −3.2 meV per GPa.", "The least direct gap changes by −1 meV when squeezed and by 0 meV when stretched, so its dE/d ln V is 0.05 eV and its dE/dP is −0.4 meV per GPa.", "A slope of under 1 eV in the volume is within the method's error, so even its sign is unsure.", "The remaining notes are on the crystal's structure and ground state.", "The ground state's band edges weren't searched for again with spin–orbit coupling, so its gap with that may be too wide.", "In r²SCAN, a gap as narrow as this crystal's is often half the real one, or less."]}, "run_times": {"this_property": ["r²SCAN relaxation in a fixed cell, 6 runs (24 atoms, 90 k-points): from 19 s (1 step) to 68 s (4 steps) on 16 vCPUs, summing to 3.7 min.", "r²SCAN single point with band energies, 3 runs (24 atoms, 75 k-points, bands at 90 k-points): 25 to 31 s each on 16 vCPUs (AMD EPYC), summing to 84 s.", "Together these used 82 vCPU-minutes."]}}